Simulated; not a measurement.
{"formula": "CaFeCoGe2", "space_group": "I-4m2", "property": "Bader charges", "method": {"name": "r²SCAN, with Bader's analysis of the density", "program": "our DFT code", "known_error": "In our tests on over 100 crystals, our DFT code's and VASP's mean charges of an element differed by 0.01 e in the median, and by about 0.3 e at most, in perchlorates, where our DFT code's match a calculation with all the electrons."}, "notes": ["A Bader charge is not an oxidation state: in a salt it's usually smaller, and in an alloy it also counts how the atoms share the space.", "Our own script averages the atoms' charges, and gives any maximum of the density on a bond between two like atoms of a non-metal or metalloid to those atoms.", "Electrons between the atoms, as in an electride, count as an atom's unless the density has a maximum there.", "The remaining notes are on the crystal's structure and ground state.", "r²SCAN puts the magnetic metals Cr, Fe and Co too low in energy beside many of their compounds, so one that has been made can seem unstable, most of all where that element is among its competing phases.", "r²SCAN can give a metal moments that are too large, or that the real one lacks, and can choose the wrong order."], "caution": "The crystal's structure or ground state is in some doubt; see the notes after the results.", "values": {"mean_charges_e": {"Ca": 1.4, "Fe": 0.17, "Co": -0.16, "Ge": -0.7}, "mean_basin_volumes_Å3": {"Ca": 13.2, "Fe": 13.9, "Co": 14.7, "Ge": 21.0}}, "structure": {"cell": {"a": 3.997, "c": 10.498}, "sites": [["Ca", "2a", 0, 0, 0], ["Fe", "2c", 0, 0.5, 0.25], ["Co", "2d", 0, 0.5, 0.75], ["Ge", "4e", 0, 0, 0.3735]], "relaxed_in": "r²SCAN", "starting_structure": "a calculated one from the Alexandria database"}, "ground_state": {"method": "r²SCAN", "program": "our DFT code", "energy_above_hull_meV_per_atom": 100, "magnetic_order": "antiferromagnetic"}, "notes_on_the_results": {"notes": ["The remaining notes are on the crystal's structure and ground state.", "Against the structure on which the magnetic orders were first compared, the lowest one's relaxation strains the crystal by up to 2.7% and shifts atoms by up to 0.05 Å."]}, "run_times": {"this_property": ["Our DFT code, r²SCAN single point with Bader charges (10 atoms, 576 k-points, spin-polarised): 50 s on 16 vCPUs (AMD EPYC)."]}}